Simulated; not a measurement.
{"formula": "Nb5V2Mo5", "space_group": "C2/m", "property": "plasma frequency and Fermi velocity", "method": {"name": "r²SCAN", "program": "The DFT code and BoltzTraP2 26.3.1", "known_error": "In our tests on 28 metals, its plasma frequencies missed the measured ones by 13% in the median and were mostly too high, most of all in the magnets Fe and FeSn, at 1.7 and 2.6 times the measured."}, "notes": ["The sums over the Fermi surface are at 300 K, without spin–orbit coupling. The plasma frequency is Drude's, unscreened. All electrons are taken to have one mean free path λ, which isn't calculated. Correlations that make electrons heavier are left out."], "caution": "Some of these results are doubtful; see the notes after them.", "structure": {"cell": {"a": 13.457, "b": 4.464, "c": 7.842, "beta": 124.81}, "sites": [["Nb", "2a", 0, 0, 0], ["Nb", "4i", 0.0862, 0, 0.4204], ["Nb", "4i", 0.1694, 0, 0.838], ["V", "4i", 0.3323, 0, 0.6697], ["Mo", "2d", 0, 0.5, 0.5], ["Mo", "4i", 0.2498, 0, 0.2584], ["Mo", "4i", 0.4185, 0, 0.0857]], "relaxed_in": "r²SCAN", "starting_structure": "a calculated one from the Alexandria database"}, "values": {"plasma_frequency_eV": 5.93, "rms_fermi_velocity_1e5_m_per_s": 5.35, "resistivity_times_mean_free_path_1e-16_ohm_m2": 8.3, "lowest_plasma_frequency_eV": 5.64, "highest_plasma_frequency_eV": 6.23, "resistivity_times_mean_free_path_along_best_axis_1e-16_ohm_m2": 7.45, "resistivity_times_mean_free_path_along_worst_axis_1e-16_ohm_m2": 8.96}, "ground_state": {"method": "r²SCAN", "program": "dft", "energy_above_hull_meV_per_atom": 54, "magnetic_order": "none"}, "notes_on_the_results": {"notes": ["The plasma frequency is 6.23 eV at 13° from the normal to the ab plane, 5.90 at 13° from a and 5.64 along b, with a root mean square of 5.93. On their own k-mesh, these sums have 0.76 states per eV and atom at the Fermi level.", "The resistivity times λ is 7.45 × 10⁻¹⁶ Ω m² normal to the ab plane, 8.66 along a and 8.96 along b, with a harmonic mean of 8.30.", "A check of the slopes at some points suggests that the interpolation makes the plasma frequency about 3% too low."]}, "run_times": {"this_property": ["r²SCAN single point with band energies, 29 runs (12 atoms, 240 k-points): from 13 s (bands at 119 k-points) to 49 s (bands at 1,107 k-points) on 16 vCPUs, summing to 15 min.", "BoltzTraP2, band interpolation and Boltzmann transport, 4 runs (12 atoms, 9 bands): from 8 s (119 irreducible k-points) to 29 s (2,186 irreducible k-points) on 4 vCPUs (AMD EPYC), summing to 59 s.", "BoltzTraP2, band interpolation and Boltzmann transport, 2 runs (12 atoms, 9 bands): 1.8 min (6,042 irreducible k-points) and 11 min (14,394 irreducible k-points) on 32 vCPUs.", "Together these used 11 vCPU-hours."]}}